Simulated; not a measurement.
{"formula": "TlMnGaSe3", "space_group": "P2_1/m", "property": "orbital make-up of the electronic states", "method": {"name": "r²SCAN+rVV10, with Löwdin's projections of the states", "program": "our DFT code", "known_error": "In our tests on 61 crystals, our DFT code and VASP agreed within 0.05 eV on a centre and 1 point on a share nine times in ten, but another choice of orbitals often changes a share by 10 to 60% of itself, and typically moves a centre by 0.1 eV, or by 0.3 for an early metal's d and 0.7 for a metal's p."}, "notes": ["Our DFT code projects the states on free atoms' orbitals, made orthogonal by Löwdin's method, and our own script averages over energy, so counts and shares are approximate.", "A shell's centre is the mean energy of the middle 80% of its filled states, over all its element's atoms, and its marks are the means around their 10% and 90% points. Its count includes its share of the bonds, so a formally empty shell has one too.", "Energies are from the valence-band top, and states are counted down to −12 eV, or −17 for Tl 6s, Tl 6p, Ga 4s, Ga 4p and Se 4p. A shell may have gaps between its marks, so its centre is a mean and needn't be a level. Weight in a distant band can pull a mark far out, and the centre too.", "The shares of the highest filled and the lowest empty state are means over any states that are degenerate with them. Those within 0.3 eV can differ, since a flatter band nearby can outweigh that state.", "The rest of the states lies in shells that aren't named, such as most elements' outer s, or in no orbital, as between the atoms. Most metals' empty p shells aren't projected on, so their neighbours' counts and shares take in part of that weight.", "These states are calculated without spin–orbit coupling, which would split Se 4p and Tl 6p.", "The remaining notes are on the crystal's structure and ground state.", "Without a U, the gap in r²SCAN+rVV10 of a compound with moments on an open d shell can be several times too narrow.", "r²SCAN+rVV10 can choose the wrong magnetic order, or give one to a crystal that really has none."], "values": {"filled_shells": {"Tl 6s": {"electrons_per_atom": 1.9, "centre_eV": -5.25, "lower_mark_eV": -6.8, "upper_mark_eV": -1.9}, "Tl 6p": {"electrons_per_atom": 1.0, "centre_eV": null, "lower_mark_eV": null, "upper_mark_eV": -1.0}, "Mn 3d": {"electrons_per_atom": 5.3, "centre_eV": -3.15, "lower_mark_eV": -4.2, "upper_mark_eV": -1.3}, "Ga 4s": {"electrons_per_atom": 1.1, "centre_eV": -8.14, "lower_mark_eV": -14.7, "upper_mark_eV": -5.1}, "Ga 4p": {"electrons_per_atom": 1.7, "centre_eV": null, "lower_mark_eV": null, "upper_mark_eV": -3.0}, "Se 4p": {"electrons_per_atom": 4.6, "centre_eV": -3.35, "lower_mark_eV": -6.2, "upper_mark_eV": -1.3}}, "shares_within_0.3_eV_of_the_valence_band_top_percent": {"Se 4p": 67, "Mn 3d": 25, "Tl 6p": 4, "Ga 4p": 1, "the rest": 2}, "shares_within_0.3_eV_of_the_conduction_band_bottom_percent": {"Ga 4s": 34, "Se 4p": 29, "Ga 4p": 12, "Tl 6p": 6, "Tl 6s": 4, "Mn 3d": 3, "the rest": 12}, "shares_of_the_highest_filled_state_percent": {"Se 4p": 73, "Mn 3d": 24, "Ga 4p": 1, "the rest": 1}, "shares_of_the_lowest_empty_state_percent": {"Ga 4s": 36, "Se 4p": 24, "Ga 4p": 13, "Tl 6p": 8, "Tl 6s": 5, "the rest": 14}}, "structure": {"cell": {"a": 7.851, "b": 3.819, "c": 11.16, "beta": 111.44}, "sites": [["Tl", "2e", 0.0055, 0.25, 0.2156], ["Mn", "2e", 0.564, 0.25, 0.4038], ["Ga", "2e", 0.4559, 0.25, 0.8693], ["Se", "2e", 0.2379, 0.25, 0.6619], ["Se", "2e", 0.3342, 0.25, 0.0508], ["Se", "2e", 0.6848, 0.25, 0.6441]], "relaxed_in": "r²SCAN+rVV10", "starting_structure": "a calculated one from the Alexandria database"}, "ground_state": {"method": "r²SCAN+rVV10", "program": "our DFT code", "energy_above_hull_meV_per_atom": 86, "magnetic_order": "antiferromagnetic"}, "notes_on_the_results": {"notes": ["Part of Tl 6p lies far down, among the s bands, which pull its lower mark down to −13.4 eV, and can pull its centre too, which comes out at −4.83 eV, so neither is given as a value.", "Part of Ga 4p lies far down, among the s bands, which pull its lower mark down to −14.3 eV, and can pull its centre too, which comes out at −7.00 eV, so neither is given as a value."]}, "run_times": {"this_property": ["Our DFT code, r²SCAN+rVV10 single point with density of states (12 atoms, 96 k-points, 720-point k-mesh for the density of states, spin-polarised): 1.8 min on 16 vCPUs (AMD EPYC)."]}}